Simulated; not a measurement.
{"formula": "La2Pd4AgSb3", "space_group": "P-4m2", "property": "plasma frequency and Fermi velocity", "method": {"name": "r²SCAN", "program": "The DFT code and BoltzTraP2 26.3.1", "known_error": "In our tests on 28 metals, its plasma frequencies missed the measured ones by 13% in the median and were mostly too high, most of all in the magnets Fe and FeSn, at 1.7 and 2.6 times the measured."}, "notes": ["BoltzTraP2 interpolated the bands from 228 irreducible k-points. The sums over the Fermi surface are at 300 K, without spin–orbit coupling. The plasma frequency is Drude's, unscreened. All electrons are taken to have one mean free path λ, which isn't calculated. Correlations that make electrons heavier are left out."], "values": {"plasma_frequency_eV": 3.5, "rms_fermi_velocity_1e5_m_per_s": 5.62, "resistivity_times_mean_free_path_1e-16_ohm_m2": 23.5, "lowest_plasma_frequency_eV": 2.08, "highest_plasma_frequency_eV": 4.03, "resistivity_times_mean_free_path_along_best_axis_1e-16_ohm_m2": 17.9, "resistivity_times_mean_free_path_along_worst_axis_1e-16_ohm_m2": 63.2}, "structure": {"cell": {"a": 4.589, "c": 10.607}, "sites": [["La", "2g", 0, 0.5, 0.2433], ["Pd", "1a", 0, 0, 0], ["Pd", "1b", 0.5, 0.5, 0], ["Pd", "2g", 0, 0.5, 0.6265], ["Ag", "1c", 0.5, 0.5, 0.5], ["Sb", "1d", 0, 0, 0.5], ["Sb", "2g", 0, 0.5, 0.8688]], "relaxed_in": "r²SCAN", "starting_structure": "a calculated one from the Alexandria database"}, "ground_state": {"method": "r²SCAN", "program": "dft", "energy_above_hull_meV_per_atom": 13, "magnetic_order": "none"}, "notes_on_the_results": {"notes": ["The plasma frequency is 4.03 eV in the ab plane and 2.08 along c, with a root mean square of 3.50. On their own k-mesh, these sums have 0.33 states per eV and atom at the Fermi level.", "The resistivity times λ is 17.9 × 10⁻¹⁶ Ω m² in the ab plane and 63.2 along c, with a harmonic mean of 23.5."]}, "run_times": {"this_property": ["r²SCAN single point with band energies (10 atoms, 196 k-points, bands at 40 k-points): 29 s on 4 vCPUs (AMD EPYC).", "r²SCAN single point with band energies, 4 runs (10 atoms, 196 k-points): from 16 s (bands at 105 k-points) to 36 s (bands at 320 k-points) on 16 vCPUs (AMD EPYC), summing to 1.9 min.", "BoltzTraP2, band interpolation and Boltzmann transport, 3 runs (10 atoms, 6 bands): from 3 s (40 irreducible k-points) to 4 s (228 irreducible k-points) on 4 vCPUs (AMD EPYC), summing to 11 s.", "Together these used 32 vCPU-minutes."]}}